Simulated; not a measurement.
{"formula": "RbAuF2", "space_group": "P6_3/mmc", "property": "refractive index and optical absorption", "method": {"name": "r²SCAN with spin–orbit coupling, by independent particles, with the shift that would give HSE06's gap without the coupling, and without excitons, local fields or phonons", "program": "dft", "known_error": "In our tests it missed 15 measured gaps of compounds of Tl, Pb or Bi by 0.4 eV on average, mostly too low, and eight refractive indices were 4% too high."}, "notes": ["Each transition is smeared by 0.1 eV, which limits how well an onset is placed.", "The onsets rest on HSE06's gap, which is too narrow in such halides, and leave out excitons, which lower a real edge and so take back part of that error. In our tests on five, that gap lay from 1.5 eV under the measured edge of absorption to 0.3 above it.", "The remaining notes are on the crystal's structure and ground state.", "In our tests on compounds of Rh, Ir, Pd, Pt or Au with oxygen or a halogen, the gap in r²SCAN was typically 30 to 50% narrower than HSE06's, which may itself be too wide.", "With spin–orbit coupling a gap in r²SCAN is usually too narrow, so it needn't be nearer the real one than the gap without."], "values": {"refractive_index_at_long_wavelengths": 1.58, "electronic_permittivity": 2.49, "refractive_index_at_589_nm": 1.6, "refractive_index_at_589_nm_by_polarisation": {"across c": 1.62, "along c": 1.57}, "birefringence_at_long_wavelengths": 0.033, "birefringence_at_589_nm": 0.046, "abbe_number": 32, "onset_of_direct_absorption_at_1_per_μm_eV": 5.44, "onset_above_band_gap_eV": 1.15, "onset_of_direct_absorption_at_10_per_μm_eV": 5.57, "direct_absorption_at_589_nm_per_μm": 0, "efficiency_of_an_ideal_solar_cell_0.5_μm_thick_by_direct_absorption_percent": 0.0}, "structure": {"cell": {"a": 4.305, "c": 12.879}, "sites": [["Rb", "2a", 0, 0, 0], ["Au", "2c", "1/3", "2/3", 0.25], ["F", "4f", "1/3", "2/3", 0.0963]], "relaxed_in": "r²SCAN", "starting_structure": "a calculated one from the Alexandria database"}, "ground_state": {"method": "r²SCAN", "program": "dft", "energy_above_hull_meV_per_atom": 105, "magnetic_order": "none"}, "notes_on_the_results": {"notes": ["Every transition is moved up by 1.42 eV, which without the coupling would make the least direct gap 5.26 eV, as in HSE06. The coupling narrows r²SCAN's least direct gap by 0.35 eV, to 3.50 eV, which the shift makes 4.91 eV. It narrows r²SCAN's band gap by 0.25 eV, and the same change turns the 4.55 eV in HSE06 into 4.30 eV.", "Direct absorption that is under 1 per μm, but can still matter in a thick piece, begins at the least direct gap of 4.91 eV.", "The polarisations' onsets lie close together: their spread, from where one reaches 1 per μm to where all do, is 0.05 eV.", "Up to 12 eV, the mean ε₂, smoothed by 0.1 eV, has peaks of 4.3 at 5.9 eV, 1.7 at 6.9 eV, 3.0 at 9.5 eV and 1.8 at 10.5 eV.", "Without the coupling, by the same functional and shift, absorption would reach 1 per μm at 5.83 eV, which is 1.28 eV above its band gap of 4.55 eV; the index at 589 nm would be 1.59; the Abbe number would be 35.3; a film's efficiency would be 0.0%."]}, "run_times": {"this_property": ["r²SCAN single point (8 atoms, 54 k-points): 7 s on 4 vCPUs (Intel Xeon).", "HSE06 single point with band energies, 2 runs (8 atoms, 50 k-points): 11 s (bands at 1 k-point) and 14 s (bands at 4 k-points) on 16 vCPUs (Intel Xeon).", "r²SCAN+SOC single point with band energies (8 atoms, 54 k-points, with a search for the band edges over many further k-points): 8 s on 16 vCPUs (Intel Xeon).", "r²SCAN+SOC single point with independent-particle optics (8 atoms, 147 k-points, 18,375-point k-mesh for the optics, 160 bands): 8.1 min on 16 vCPUs (Intel Xeon).", "r²SCAN single point with independent-particle optics (8 atoms, 147 k-points, 18,375-point k-mesh for the optics, 80 bands): 3.7 min on 16 vCPUs (Intel Xeon).", "r²SCAN single point with independent-particle optics (8 atoms, 147 k-points, 80 bands, k·p interpolation between the k-points): 45 s on 4 vCPUs (Intel Xeon).", "Together these used 3.4 vCPU-hours."]}}